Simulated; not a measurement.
{"formula": "Sr2AlSiP", "space_group": "P2_1/m", "property": "orbital make-up of the electronic states", "method": {"name": "r²SCAN+rVV10, with Löwdin's projections of the states", "program": "our DFT code", "known_error": "In our tests on 61 crystals, our DFT code and VASP agreed within 0.05 eV on a centre and 1 point on a share nine times in ten, but another choice of orbitals often changes a share by 10 to 60% of itself, and typically moves a centre by 0.1 eV, or by 0.3 for an early metal's d and 0.7 for a metal's p."}, "notes": ["Our DFT code projects the states on free atoms' orbitals, made orthogonal by Löwdin's method, and our own script averages over energy, so counts and shares are approximate.", "A shell's centre is the mean energy of the middle 80% of its filled states, over all its element's atoms, and its marks are the means around their 10% and 90% points. Its count includes its share of the bonds, so a formally empty shell has one too.", "Energies are from the valence-band top, and states are counted down to −17 eV. A shell may have gaps between its marks, so its centre is a mean and needn't be a level. Weight in a distant band can pull a mark far out, and the centre too.", "The shares of the highest filled and the lowest empty state are means over any states that are degenerate with them. Those within 0.3 eV can differ, since a flatter band nearby can outweigh that state.", "The rest of the states lies in shells that aren't named, such as most elements' outer s, or in no orbital, as between the atoms. Most metals' empty p shells aren't projected on, so their neighbours' counts and shares take in part of that weight.", "The empty d shell of Sr is projected on for the shares, and not for the counts.", "The d shell of Sr is wide enough to take in part of the neighbours' states, so its weight in the filled states can be too high."], "caution": "The crystal's structure or ground state is in some doubt; see the notes after the results.", "values": {"filled_shells": {"Al 3p": {"electrons_per_atom": 2.1, "centre_eV": null, "lower_mark_eV": null, "upper_mark_eV": -1.0}, "Si 3p": {"electrons_per_atom": 3.7, "centre_eV": -1.46, "lower_mark_eV": -3.9, "upper_mark_eV": -0.6}, "P 3p": {"electrons_per_atom": 4.6, "centre_eV": -1.98, "lower_mark_eV": -3.7, "upper_mark_eV": -0.8}}, "shares_within_0.3_eV_of_the_valence_band_top_percent": {"Si 3p": 43, "P 3p": 38, "Al 3p": 9, "Sr 4d": 7, "the rest": 3}, "shares_within_0.3_eV_of_the_conduction_band_bottom_percent": {"Sr 4d": 44, "Al 3p": 35, "P 3p": 7, "Si 3p": 6, "the rest": 8}, "shares_of_the_highest_filled_state_percent": {"Si 3p": 46, "P 3p": 40, "Al 3p": 9, "Sr 4d": 3, "the rest": 2}, "shares_of_the_lowest_empty_state_percent": {"Sr 4d": 50, "Al 3p": 33, "P 3p": 5, "Si 3p": 3, "the rest": 9}}, "structure": {"cell": {"a": 7.519, "b": 4.224, "c": 9.289, "beta": 107.19}, "sites": [["Sr", "2e", 0.1755, 0.25, 0.401], ["Sr", "2e", 0.2292, 0.25, 0.9617], ["Al", "2e", 0.507, 0.25, 0.7311], ["Si", "2e", 0.6772, 0.25, 0.3025], ["P", "2e", 0.8231, 0.25, 0.8237]], "relaxed_in": "r²SCAN+rVV10", "starting_structure": "a calculated one from the Alexandria database"}, "ground_state": {"method": "r²SCAN+rVV10", "program": "our DFT code", "energy_above_hull_meV_per_atom": 78, "magnetic_order": "none"}, "notes_on_the_results": {"notes": ["Part of Al 3p lies far down, among the s bands, which pull its lower mark down to −8.4 eV, and can pull its centre too, which comes out at −3.43 eV, so neither is given as a value.", "The remaining notes are on the crystal's structure and ground state.", "In r²SCAN+rVV10, a gap as narrow as this crystal's is often half the real one, or less."]}, "run_times": {"this_property": ["Our DFT code, r²SCAN+rVV10 single point with density of states, 2 runs (10 atoms, 112 k-points, 728-point k-mesh for the density of states): 22 to 28 s each on 16 vCPUs (AMD EPYC).", "Of these, the runs added for the analysis of the shells (methods run: r²SCAN+rVV10) used 5.9 vCPU-minutes.", "Of these, the runs added for the analysis of the band edges (methods run: r²SCAN+rVV10) used 7.5 vCPU-minutes.", "A calculation may also rest on runs that weren't added for it."]}}